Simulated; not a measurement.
{"formula": "Na2PtC2", "space_group": "P-3m1", "property": "large polarons", "method": {"name": "r²SCAN, by Fröhlich's model and Feynman's solution of it, from the band masses, the Born charges and the vibrations at Γ", "program": "dft", "known_error": "In our tests on six simple semiconductors and halides, the electrons' coupling lay within 20% of the value that follows from measurements in five (listed by Devreese, arXiv:cond-mat/0004497) and was half of it in CuCl (whose measured phonon we took from memory), and holes, edges of d or f bands and compounds of Pb, Bi or Po weren't tested."}, "notes": ["Spin–orbit coupling is left out. Where an edge is made of the levels of Pt, other than s levels, it can change that carrier's mass severalfold, and the other values change with the mass.", "Masses are in electron masses, at the polar phonons' energy from each band edge, and α is the Fröhlich coupling. The model leaves out short-range forces, which can trap a carrier whatever its α.", "The remaining notes are on the crystal's structure and ground state.", "The ground state's two gaps alone don't show whether spin–orbit coupling has inverted the bands.", "In an intermetallic compound, boride, carbide or silicide of a transition metal, the gap in r²SCAN can be too wide as well as too narrow.", "With spin–orbit coupling a gap in r²SCAN is usually too narrow, unless the bands are inverted, so it needn't be nearer the real one than the gap without."], "caution": "Some of these results are doubtful; see the notes after them.", "structure": {"cell": {"a": 4.484, "c": 5.189}, "sites": [["Na", "2d", "1/3", "2/3", 0.272], ["Pt", "1a", 0, 0, 0], ["C", "2c", 0, 0, 0.3781]], "relaxed_in": "r²SCAN", "starting_structure": "a calculated one from the Materials Project"}, "values": {"electron_frohlich_coupling": 0.49, "electron_polaron_binding_meV": 12, "electron_polaron_mass_m_e": 0.17, "hole_frohlich_coupling": 1.28, "hole_polaron_binding_meV": 34, "hole_polaron_mass_m_e": 0.78, "mean_longitudinal_polar_phonon_meV": 24}, "ground_state": {"method": "r²SCAN", "program": "dft", "energy_above_hull_meV_per_atom": 0, "magnetic_order": "none"}, "notes_on_the_results": {"notes": ["ε∞ is 9.46 and ε₀ is 13.2, and 1/ε∞ − 1/ε₀, as a mean over directions, is 0.0416. The longitudinal polar modes that screen most lie between 12 and 45 meV. One mean stands for them only roughly.", "Electrons, at L: the conductivity mass is 0.15, and α uses ⟨√m⟩² = 0.19. Summed over the polar modes, α is 0.49, and with a mean phonon of 25 meV the length √(ħ/2mω) is 28.2 Å. The polaron is bound by 12.4 meV, and its mass is 0.17. By direction and band, the masses run from about 0.074 to 0.65 or more, so one mass stands for them only roughly.", "Holes, at A: the conductivity mass is 0.53, and α uses ⟨√m⟩² = 1.1, over 2 bands. Summed over the polar modes, α is 1.28, and with a mean phonon of 26 meV the length √(ħ/2mω) is 11.8 Å. The polaron is bound by 34.2 meV, and its mass is 0.78. With the band's anisotropy, the coupling is taken to add to the polaron's mass as α = 1.96 would in a round band. By direction and band, the masses run from about 0.18 to 12 or more, so one mass stands for them only roughly.", "With so narrow a calculated gap, ε∞ and a light band's mass can be far off, and the polarons' values with them.", "Spin–orbit coupling more than halves the gap in r²SCAN, so these values, which leave it out, may be far off."]}, "run_times": {"this_property": ["r²SCAN DFPT Γ-point phonons, permittivity and Born charges with their ground state (5 atoms, 525 k-points, 1,944-point k-mesh for the density and further k-points of its own for the field's response): 29 s on 16 vCPUs (AMD EPYC).", "r²SCAN single point with band energies, 5 runs (5 atoms, 288 k-points): from 6 s (bands at 12 k-points) to 9 s (bands at 98 k-points) on 4 vCPUs (AMD EPYC), summing to 36 s.", "Together these used 10 vCPU-minutes."]}}